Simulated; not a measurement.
{"film": "hydrogenated amorphous silicon carbonitride (SiCN:H) with 21% H", "gas": "O₂", "method": "Plane-wave PAW DFT in VASP 6.6.1, at Γ, in fixed periodic cells with one neutral molecule or atom of the gas. The learned potential PET-MAD-S 1.6, with D3, proposed the sites and paths, and chose the optimiser's steps. It knows no spin, so it was shown N₂ in place of O₂. The search can therefore miss places where O₂ takes an electron from the film or reacts with it. Any structure here was then relaxed on r²SCAN+rVV10's own forces, with a cutoff of 400 eV and VASP's standard PAW datasets for most non-metals. Those settings also gave the vibrations, and leave multiple bonds such as N₂'s about 1% too long. Energies are single points at those structures, with more accurate datasets and a cutoff of 600 eV, in r²SCAN+rVV10, rev-vdW-DF2, PBE0-D3(BJ) and r²SCAN. The last lacks long-range dispersion, and any of them may prefer another site or path than the first's. O₂ is held in its triplet. Energies have no zero-point or thermal term, unless they say so.", "cells": "The film is modelled by 5 periodic cells, with no surface, which were chosen from 12 for a low energy and a wide gap. Each was built from chosen groups, with no dangling bond, by Wooten, Winer and Weaire's bond switching on our own rough springs, at a chosen 2.35 g/cm³, so its chemistry is assumed, and a deposited film has more defects. The learned potential PET-MAD-S 1.6 then relaxed each, with or without a brief anneal, and kept whichever of 60 or more local disturbances lowered it, and r²SCAN+rVV10 relaxed it to zero stress. Relaxing them broke a few bonds in four of the five, so their gaps may be those of defects. This case tried 5 of them, with their atoms relaxed again in VASP.", "check_against_measurements": "This case has no verdict of its own. r²SCAN+rVV10's medians, with zero-point energy, were compared with measurements by marks that were set beforehand. For He, Ne, H₂, O₂, Ar and N₂ in plain, melt-quenched amorphous SiO₂ they're 0.07 eV from silica glass's heats of solution on average, and five bind too strongly. That passes the mark of 0.1 eV, but is 64% of their mean size, so it shows little more than that they're small. SiO₂ of ordinary density that was built by bond switching does the same.", "known_errors": "These are in r²SCAN+rVV10, with percentages of the values' mean size. A case's cells scatter by 0.12 eV (33%) on average, as a standard deviation, so a median of five is itself rough. In cells of 22 films, nearly all of light elements, eight k-points, relaxing at the final settings, or single points in a second code (our DFT code) each moved the value by at most 0.006 eV (under 2%) on average, as did eight copies of the cell with one molecule, in the learned potential. A harder search from another seed found a site more than 0.05 eV lower in 1 of 30 cells, by 0.38 eV (57% of that one).", "film_alone": {"atoms_in_a_cell": {"Si": 46, "N": 32, "C": 26, "H": 28}, "density_g_per_cm3": 2.45, "median_gap_at_Γ_eV": {"r²SCAN+rVV10": 1.91, "rev-vdW-DF2": 1.65, "PBE0-D3(BJ)": 3.42, "r²SCAN": 1.92}}, "definitions": "A cell's energy of solution is that of moving one molecule or atom from the vacuum to the lowest site found in that cell, and is negative where it binds. The gas has to stay whole, with no new covalent bond, though it may bind to a metal's ion, and H₂O, NH₃, HF and H₂ to any cation. The potential relaxed it from dozens of starts in each cell, and r²SCAN+rVV10 from the lowest few of those. A real film also has rare sites that cells so small lack, which could hold the first of a gas more tightly. The gas's vibrations are harmonic, with the film held. One whose force constant is negative or under 0.05 eV/Å² is listed as soft, and is raised to that wherever it's used. The film's strain energy is that of its atoms as they stand, with the gas taken away, minus the relaxed film's. Two of the film's atoms count as bonded up to 0.33 Å beyond their covalent radii's sum, but not a metal to a metal, Si or Ge, nor two cations that only share an edge. A bond is listed as broken or made only if their distance also changes by more than 0.5 Å.", "cells_with_a_value": 5, "doubts": ["Some of these results are doubtful; see the notes after them."], "free_gas_in_r²SCAN+rVV10": {"bonds_Å": [1.224], "wavenumbers_per_cm": [1640]}, "median_energy_of_solution_eV": {"r²SCAN+rVV10": -0.29, "rev-vdW-DF2": -0.31, "PBE0-D3(BJ)": -0.13, "r²SCAN": -0.05}, "methods_with_dispersion_agree": {"on_the_sign": true, "spread_eV": 0.18, "as_a_percent_of_r²SCAN+rVV10's": 62}, "r²SCAN+rVV10's_median_with_the_gas's_zero-point_energy_eV": -0.27, "by_cell": {"cell 1": {"energy_above_the_free_gas_eV": {"r²SCAN+rVV10": -0.08, "rev-vdW-DF2": -0.04, "PBE0-D3(BJ)": 0.14, "r²SCAN": 0.21}, "r²SCAN+rVV10": {"zero-point_energy_above_the_free_gas's_eV": 0.03, "gas's_wavenumbers_per_cm": [90, 100, 120, 150, 170, 1480], "gas's_bonds_Å": [1.238], "nearest_contacts_Å": "O···H 2.10, O···H 2.35, O···H 2.42, O···H 2.44, O···H 2.58, O···H 2.65", "gas's_Bader_charge": -0.15, "gas's_share_of_its_free_spin": 0.94, "from_its_centre_to_the_untouched_film's_nearest_atom_Å": 2.15, "film's_largest_move_Å": "H 0.11", "film's_strain_energy_eV": 0.02, "film's_bonds_changed": "none", "gas's_atoms_from_its_centre_Å": "O -0.21 0.44 -0.38; O 0.21 -0.44 0.38", "film's_atoms_within_4_Å_of_that_centre": "H -1.20 0.22 1.80; H 2.11 0.00 -1.08; H -1.69 -1.12 -1.49; H -2.49 -0.78 0.17; H 1.09 1.99 1.35; H 2.01 -0.59 1.88; H -2.62 0.54 -1.30; N 0.27 2.51 1.67; H 2.33 1.83 -0.92; N -1.96 -0.04 2.41; N -1.41 -1.81 -2.19; C 2.85 -0.78 -1.26; N -1.14 -2.93 0.84; C 1.35 -3.05 -0.74; Si 2.77 -2.08 0.05; C -0.76 0.97 -3.25; Si 0.37 2.38 -2.50; C 2.66 -1.46 1.75; Si -2.73 -2.19 0.47; Si -0.45 -0.98 -3.47; N -0.48 3.41 -1.18; Si 2.02 -2.08 -2.23; Si -0.53 3.60 0.56; C 2.17 2.36 -1.87; Si -2.58 1.19 -2.65; Si -0.09 -3.91 -0.12"}}, "cell 2": {"energy_above_the_free_gas_eV": {"r²SCAN+rVV10": -0.29, "rev-vdW-DF2": -0.45, "PBE0-D3(BJ)": -0.13, "r²SCAN": -0.02}, "r²SCAN+rVV10": {"zero-point_energy_above_the_free_gas's_eV": 0.02, "gas's_wavenumbers_per_cm": [30, 60, 80, 110, 130, 1560], "gas's_bonds_Å": [1.231], "nearest_contacts_Å": "O···H 2.39, O···H 2.46, O···H 2.61, O···H 2.66, O···H 2.90, O···N 3.07", "gas's_Bader_charge": -0.09, "gas's_share_of_its_free_spin": 0.97, "from_its_centre_to_the_untouched_film's_nearest_atom_Å": 2.13, "film's_largest_move_Å": "H 1.46", "film's_strain_energy_eV": 0.03, "film's_bonds_changed": {"broken": {"Si–C": 2}, "made": {"Si–C": 1}}, "gas's_atoms_from_its_centre_Å": "O 0.32 -0.13 0.51; O -0.32 0.13 -0.51", "film's_atoms_within_4_Å_of_that_centre": "H 2.36 0.18 -0.83; H -1.24 2.25 0.70; H -0.11 -2.25 -1.66; H 0.91 2.76 -0.65; H -1.99 0.51 -2.17; H -1.98 1.07 2.22; N -1.56 -1.79 2.28; Si 0.43 -3.34 -0.80; C 3.40 -0.11 -0.65; C 2.12 -2.88 -0.21; C -1.38 1.09 3.14; Si -0.82 -0.70 3.47; N -3.59 -1.07 0.31; H 1.15 -1.41 -3.31; C 0.35 3.68 -0.87; Si -0.88 3.68 0.55; H -0.08 0.30 -3.88; Si -0.92 -3.35 1.89; N -2.48 0.51 -3.07; N -0.93 -3.88 0.25"}}, "cell 3": {"energy_above_the_free_gas_eV": {"r²SCAN+rVV10": -0.33, "rev-vdW-DF2": -0.31, "PBE0-D3(BJ)": -0.24, "r²SCAN": -0.1}, "r²SCAN+rVV10": {"zero-point_energy_above_the_free_gas's_eV": 0.01, "gas's_wavenumbers_per_cm": [30, 40, 60, 60, 80, 1610], "gas's_bonds_Å": [1.228], "nearest_contacts_Å": "O···H 2.47, O···H 2.59, O···H 2.65, O···H 2.88, O···H 2.89, O···H 2.96", "gas's_Bader_charge": -0.03, "gas's_share_of_its_free_spin": 0.99, "from_its_centre_to_the_untouched_film's_nearest_atom_Å": 2.54, "film's_largest_move_Å": "H 0.03", "film's_strain_energy_eV": 0.0, "film's_bonds_changed": "none", "gas's_atoms_from_its_centre_Å": "O -0.21 0.05 0.58; O 0.21 -0.05 -0.58", "film's_atoms_within_4_Å_of_that_centre": "H -0.56 -2.38 0.74; H -0.20 2.37 -1.40; H -2.18 1.74 -0.66; H 2.97 -0.14 0.28; H 0.33 -1.32 2.78; H -2.11 -1.22 -2.00; H -3.15 -0.24 -0.94; H 2.05 -2.63 -1.13; H -1.58 2.23 2.24; N -0.43 -3.35 1.04; C -2.93 -0.49 -1.98; N -0.05 3.55 0.89; H 1.40 2.66 -2.09; C 0.36 3.01 -2.09; C -2.83 2.41 -0.09; N -0.31 -1.85 3.37; Si -0.34 2.96 2.51; N 0.84 1.95 3.28; H -2.88 -2.33 1.43"}}, "cell 4": {"energy_above_the_free_gas_eV": {"r²SCAN+rVV10": -0.53, "rev-vdW-DF2": -0.73, "PBE0-D3(BJ)": -0.04, "r²SCAN": -0.29}, "r²SCAN+rVV10": {"zero-point_energy_above_the_free_gas's_eV": 0.0, "gas's_wavenumbers_per_cm": [60, 80, 90, 100, 150, 1190], "gas's_bonds_Å": [1.295], "nearest_contacts_Å": "O···H 2.04, O···H 2.17, O···H 2.59, O···H 2.60, O···H 2.74, O···H 2.79", "gas's_Bader_charge": -0.53, "gas's_share_of_its_free_spin": 0.7, "from_its_centre_to_the_untouched_film's_nearest_atom_Å": 2.18, "film's_largest_move_Å": "H 0.24", "film's_strain_energy_eV": 0.22, "film's_bonds_changed": "none", "gas's_atoms_from_its_centre_Å": "O -0.12 -0.18 0.61; O 0.12 0.18 -0.61", "film's_atoms_within_4_Å_of_that_centre": "H 1.02 -1.85 0.29; H -1.08 1.02 2.13; H 2.19 1.61 0.46; H -1.35 2.60 -0.44; H -2.96 0.35 0.48; H 1.44 -1.05 -2.48; N 1.62 -2.66 0.09; H -0.63 0.07 -3.08; H 1.56 2.68 -0.76; H 1.86 -1.05 2.37; C 2.31 2.61 0.04; H 2.87 0.34 2.09; H -0.96 -3.39 0.56; N -1.55 1.40 2.96; H -0.48 2.65 -2.64; C 2.91 -0.71 2.43; N 2.19 -1.72 -2.67; Si 2.75 -2.46 -1.16; C -3.71 1.12 0.26; H 0.19 -3.62 -1.47"}}, "cell 5": {"energy_above_the_free_gas_eV": {"r²SCAN+rVV10": -0.29, "rev-vdW-DF2": -0.27, "PBE0-D3(BJ)": -0.19, "r²SCAN": -0.05}, "r²SCAN+rVV10": {"zero-point_energy_above_the_free_gas's_eV": 0.02, "gas's_wavenumbers_per_cm": [40, 70, 80, 90, 130, 1590], "gas's_bonds_Å": [1.228], "nearest_contacts_Å": "O···H 2.44, O···H 2.57, O···H 2.58, O···H 2.62, O···H 2.77, O···H 2.99", "gas's_Bader_charge": -0.06, "gas's_share_of_its_free_spin": 0.98, "from_its_centre_to_the_untouched_film's_nearest_atom_Å": 2.49, "film's_largest_move_Å": "H 0.09", "film's_strain_energy_eV": 0.0, "film's_bonds_changed": "none", "gas's_atoms_from_its_centre_Å": "O 0.61 -0.05 0.07; O -0.61 0.05 -0.07", "film's_atoms_within_4_Å_of_that_centre": "H -0.28 -2.19 1.29; H -1.41 0.17 2.23; H -1.06 2.57 -0.29; H 1.20 -1.26 -2.34; H 2.86 -0.15 1.33; N -0.32 0.64 -3.16; H -2.02 -2.27 1.18; C -1.12 -2.90 1.15; C -0.89 2.99 -1.29; N 1.77 2.29 -1.77; N -1.22 0.12 3.23; Si -1.52 1.78 -2.57; N 1.21 1.61 2.84; H -1.50 -2.39 -2.35; Si 1.22 1.57 -3.21; Si 0.48 0.28 3.75; Si -1.00 -3.77 -0.50; Si 0.80 3.66 -1.25; C -0.76 -3.20 -2.26"}}}, "notes_on_the_results": {"doubts": ["The gas broke up or bonded to the film in r²SCAN+rVV10's runs at 2 of 14 sites. Those runs are left out. Many starts force it into tight places, so that share isn't a likelihood. Such a reaction could hold it more tightly, or carry it through in another form.", "At cell 4's lowest site, the gas has taken 0.5 of an electron, so it's partly an ion, which semilocal functionals tend to favour.", "At cell 4's lowest site, some of the gas's spin has passed to the film.", "At cell 4's lowest site, r²SCAN+rVV10's gap is only 0.01 eV, so another electronic state may be lower."]}, "run_times": ["r²SCAN+rVV10 relaxation and vibrations of the free gas, in VASP (2 atoms): 442 s on 16 vCPUs (AMD EPYC).", "single points in r²SCAN+rVV10, then rev-vdW-DF2, then r²SCAN, then PBE0-D3(BJ), in VASP, 14 runs (2 to 134 atoms): 340 to 10,805 s each on 16 vCPUs (AMD EPYC, Intel Xeon).", "r²SCAN+rVV10 relaxation of the film alone, in VASP, 6 runs (132 atoms): 171 to 448 s each on 16 vCPUs (AMD EPYC).", "the search for sites and paths with the learned potential PET-MAD-S 1.6, 5 runs (134 atoms): 1,841 to 4,767 s each on 16 vCPUs (AMD EPYC).", "r²SCAN+rVV10 relaxation of the gas at a site, in VASP, 14 runs (134 atoms): 363 to 11,370 s each on 16 vCPUs (AMD EPYC, Intel Xeon).", "r²SCAN+rVV10 search for the saddle at a top, in VASP, 8 runs (134 atoms): 918 to 1,559 s each on 16 vCPUs (AMD EPYC, Intel Xeon).", "r²SCAN+rVV10 relaxations from both sides of the highest top, in VASP, 3 runs (134 atoms): 2,659 to 3,819 s each on 16 vCPUs (AMD EPYC).", "single points in r²SCAN+rVV10, in VASP, 8 runs (132 atoms): 193 to 627 s each on 16 vCPUs (AMD EPYC, Intel Xeon).", "r²SCAN+rVV10 vibrations of the gas in the held film, in VASP, 7 runs (134 atoms): 1,017 to 1,929 s each on 16 vCPUs (AMD EPYC, Intel Xeon).", "the gas's vibrations in the held film, in VASP, with no result as it passed its time limit: 14,404 s on 16 vCPUs (AMD EPYC).", "r²SCAN+rVV10 vibrations of the gas in the held film, in VASP (134 atoms): 7,543 s on 32 vCPUs (AMD EPYC)."]}